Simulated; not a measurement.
{"formula": "MgVBr4", "space_group": "P2/m", "property": "refractive index and optical absorption", "method": {"name": "r²SCAN+U+rVV10 by independent particles, moved to HSE06's gap, without excitons, local fields, phonons or spin–orbit coupling", "program": "dft", "known_error": "We have no test on magnets, and in our tests on 54 other crystals with direct gaps over 1.2 eV, it missed the refractive index measured below the gap by 3% on average."}, "notes": ["In a magnet one shift for all transitions is crude, and those within an ion's own shell, which colour many such crystals, are missing. Local fields would lower the index and the absorption most for light polarised perpendicular to its layers. In our tests on four layered semiconductors, that index less the one within the layers was 0.2 to 0.6 too high, so a large birefringence may be half the real one, and a small one many times too small or of the wrong sign.", "The onsets share the error of HSE06's gap. In our tests on 44 magnetic insulators of 3d metals, HSE06 missed the measured gap, mostly an edge of absorption, by 0.7 eV on average, and was usually too wide.", "The remaining notes are on the crystal's structure and ground state.", "In our tests on five chlorides and bromides, the gap in r²SCAN with a U was up to 1.5 eV too narrow.", "r²SCAN+U+rVV10 can choose the wrong magnetic order, or give one to a crystal that really has none."], "values": {"refractive_index_at_long_wavelengths": 1.88, "electronic_permittivity": 3.55, "refractive_index_at_589_nm": 1.92, "refractive_index_at_589_nm_by_polarisation": {"along c": 1.89, "along a": 1.93, "along b": 1.94}, "birefringence_at_long_wavelengths": 0.044, "birefringence_at_589_nm": 0.05, "abbe_number": 37, "onset_of_direct_absorption_at_1_per_μm_eV": 4.49, "onset_above_band_gap_eV": 0.15, "onset_of_direct_absorption_at_10_per_μm_eV": 5.67, "direct_absorption_at_589_nm_per_μm": 0, "efficiency_of_an_ideal_solar_cell_0.5_μm_thick_by_direct_absorption_percent": 0.0}, "structure": {"cell": {"a": 6.603, "b": 3.796, "c": 6.233, "beta": 89.84}, "sites": [["Mg", "1a", 0, 0, 0], ["V", "1e", 0.5, 0.5, 0], ["Br", "2m", 0.3347, 0, 0.76], ["Br", "2n", 0.1683, 0.5, 0.2406]], "relaxed_in": "r²SCAN+U+rVV10 (U = 1 eV on V)", "starting_structure": "a calculated one from the Alexandria database"}, "ground_state": {"method": "r²SCAN+U+rVV10", "program": "dft", "energy_above_hull_meV_per_atom": 0, "magnetic_order": "antiferromagnetic"}, "notes_on_the_results": {"notes": ["Every transition is moved up by 1.04 eV, which makes the least direct gap 4.34 eV, as in HSE06. That is also its band gap.", "The transition across r²SCAN+U+rVV10's least direct gap is forbidden or nearly so: its Kane energy 2|p|²/m is under 0.01 eV. The first transition at that point whose mean Kane energy is 1 eV or more lies 2.21 eV higher.", "Some polarisation reaches 1 per μm at 4.39 eV, and at 4.52 eV all of them do, a spread of 0.13 eV. The first polarisation lies at 27° from c and the last at 20° from c, 48° apart.", "Up to 11 eV, the mean ε₂, smoothed by 0.1 eV, has peaks of 0.75 at 5.7 eV and 6.4 at 9.6 eV."]}, "run_times": {"this_property": ["HSE06 single point with band energies (12 atoms, 18 k-points, bands at 9 k-points, spin-polarised): 28 s on 16 vCPUs (Intel Xeon).", "r²SCAN+U+rVV10 single point with independent-particle optics (12 atoms, 120 k-points, 60-point k-mesh for the optics, 118 bands, k·p interpolation between the k-points, spin-polarised): 57 s on 16 vCPUs (Intel Xeon).", "r²SCAN+U+rVV10 single point with independent-particle optics (12 atoms, 120 k-points, 1 k-point for the optics, 35 empty bands, spin-polarised): 33 s on 16 vCPUs (Intel Xeon).", "Together these used 31 vCPU-minutes."]}}